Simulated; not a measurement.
{"formula": "Pd3RhSe8", "space_group": "R-3m", "property": "electric field gradients and quadrupole couplings", "method": {"name": "r²SCAN+rVV10", "program": "dft", "known_error": "In our tests on 74 crystals, 83 quadrupole couplings of various elements lay typically 10% from the measured ones, and within 25% four times in five, though small ones can be far off."}, "notes": ["The gradients are for atoms at rest. Vzz is the tensor's principal value of largest size. A site's number counts its element's sites in the structure's order."], "caution": "Some of these results are doubtful; see the notes after them.", "values": {"sites": {"Pd": {"Vzz_1e21_V_per_m2": null}, "Rh": {"Vzz_1e21_V_per_m2": 4.13, "asymmetry": 0.0, "Vzz_axis": "along c"}, "Se1": {"Vzz_1e21_V_per_m2": 2.27, "asymmetry": 0.0}, "Se2": {"Vzz_1e21_V_per_m2": -10.8, "asymmetry": 0.43}}}, "structure": {"cell": {"a": 7.362, "c": 16.472}, "sites": [["Pd", "9d", 0.5, 0, 0.5], ["Rh", "3b", 0, 0, 0.5], ["Se", "6c", 0, 0, 0.2464], ["Se", "18h", 0.1647, 0.8353, 0.5797]], "relaxed_in": "r²SCAN+rVV10", "starting_structure": "a calculated one from the Alexandria database"}, "ground_state": {"method": "r²SCAN+rVV10", "program": "dft", "energy_above_hull_meV_per_atom": 53, "magnetic_order": "none"}, "notes_on_the_results": {"notes": ["In 10²¹ V/m², Vzz comes out as +2.66 (asymmetry 0.06) at Pd. That isn't given as a value, since it's what is left of large parts that cancel, on which our codes have disagreed.", "By Löwdin's projections, Rh's d orbitals hold 8.10 electrons, and dxy + dx²−y² − (dxz + dyz)/2 − dz² is +0.01, with z along the axis of Vzz. These counts move charge from anions to cations, so they compare only between sites with like neighbours, and to about 0.03 electron. A positive imbalance makes Vzz more positive, but uneven p orbitals, which aren't counted, often outweigh it.", "At Se1 and Se2, a coarser mesh of k-points may change the gradient by up to a quarter, or by 0.04 × 10²¹ V/m² where it is small."]}, "run_times": {"this_property": ["r²SCAN+rVV10 single point with electric field gradients, 2 runs (12 atoms): 9 s (7×7×7 k-mesh) and 16 s (9×9×9 k-mesh) on 16 vCPUs.", "r²SCAN+rVV10 single point (12 atoms, 7×7×7 k-mesh): 15 s on 16 vCPUs (Intel Xeon).", "Together these used 11 vCPU-minutes."]}}